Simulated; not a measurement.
{"formula": "KSbPo2", "space_group": "C2/c", "property": "orbital make-up of the electronic states", "method": {"name": "r²SCAN+rVV10, with Löwdin's projections of the states", "program": "our DFT code", "known_error": "In our tests on 61 crystals, our DFT code and VASP agreed within 0.05 eV on a centre and 1 point on a share nine times in ten, but another choice of orbitals often changes a share by 10 to 60% of itself, and typically moves a centre by 0.1 eV, or by 0.3 for an early metal's d and 0.7 for a metal's p."}, "notes": ["Our DFT code projects the states on free atoms' orbitals, made orthogonal by Löwdin's method, and our own script averages over energy, so counts and shares are approximate.", "A shell's centre is the mean energy of the middle 80% of its filled states, over all its element's atoms, and its marks are the means around their 10% and 90% points. Its count includes its share of the bonds, so a formally empty shell has one too.", "Energies are from the valence-band top, and states are counted down to −17 eV. A shell may have gaps between its marks, so its centre is a mean and needn't be a level. Weight in a distant band can pull a mark far out, and the centre too.", "The shares of the highest filled and the lowest empty state are means over any states that are degenerate with them. Those within 0.3 eV can differ, since a flatter band nearby can outweigh that state.", "The rest of the states lies in shells that aren't named, such as most elements' outer s, or in no orbital, as between the atoms. Most metals' empty p shells aren't projected on, so their neighbours' counts and shares take in part of that weight.", "These states are calculated without spin–orbit coupling, which would split Po 6p and Sb 5p, and could mix or swap the make-up of the band edges.", "The remaining notes are on the crystal's structure and ground state.", "Nearly all the compounds of Po from which the hull is built are copies of like elements' compounds, so a missing competing phase is likelier than usual.", "The ground state's two gaps alone don't show whether spin–orbit coupling has inverted the bands.", "Without spin–orbit coupling, the gap in r²SCAN+rVV10 of a compound of Pb, Bi or Po can be far wider than the real one, as it is in PbTe and Bi₂Te₃.", "With spin–orbit coupling a gap in r²SCAN+rVV10 is usually too narrow, unless the bands are inverted, so it needn't be nearer the real one than the gap without."], "structure": {"cell": {"a": 9.066, "b": 10.508, "c": 7.928, "beta": 120.45}, "sites": [["K", "4e", 0, 0.1643, 0.25], ["Sb", "4e", 0, 0.579, 0.25], ["Po", "8f", 0.239, 0.4113, 0.2167]], "relaxed_in": "r²SCAN+rVV10", "starting_structure": "a guess, made by putting other elements into another crystal's structure, with its cell estimated from like compounds, by learned potentials and a fit to DFT's volumes"}, "values": {"filled_shells": {"K 3p": {"electrons_per_atom": 6.0, "centre_eV": -13.85, "lower_mark_eV": -13.9, "upper_mark_eV": -13.7}, "Sb 5s": {"electrons_per_atom": 1.9, "centre_eV": -8.57, "lower_mark_eV": -11.3, "upper_mark_eV": -3.6}, "Sb 5p": {"electrons_per_atom": 2.9, "centre_eV": -2.74, "lower_mark_eV": -6.6, "upper_mark_eV": -1.4}, "Po 6p": {"electrons_per_atom": 4.5, "centre_eV": -1.55, "lower_mark_eV": -4.0, "upper_mark_eV": -0.3}}, "shares_within_0.3_eV_of_the_valence_band_top_percent": {"Po 6p": 87, "Sb 5s": 7, "Sb 5p": 4, "the rest": 3}, "shares_within_0.3_eV_of_the_conduction_band_bottom_percent": {"Sb 5p": 53, "Po 6p": 35, "Sb 5s": 4, "the rest": 8}, "shares_of_the_highest_filled_state_percent": {"Po 6p": 77, "Sb 5s": 11, "Sb 5p": 9, "the rest": 3}, "shares_of_the_lowest_empty_state_percent": {"Sb 5p": 56, "Po 6p": 31, "Sb 5s": 4, "the rest": 8}}, "ground_state": {"method": "r²SCAN+rVV10", "program": "our DFT code", "energy_above_hull_meV_per_atom": 48, "magnetic_order": "none"}, "notes_on_the_results": {"notes": ["The highest energy at which K 3p holds most of the states is −13.77 eV, and the next band begins 0.50 eV above that.", "The remaining notes are on the crystal's structure and ground state.", "Another structure of this formula, one built by analogy with a form of NaSbTe₂, in space group R-3m, lies 21 meV per atom below the crystal."]}, "run_times": {"this_property": ["Our DFT code, r²SCAN+rVV10 single point with density of states (8 atoms, 5×5×5 k-mesh, 648-point k-mesh for the density of states): 54 s on 16 vCPUs (Intel Xeon)."]}}